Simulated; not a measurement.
{"formula": "Bi4MgO9", "space_group": "P2/c", "property": "refractive index and optical absorption", "method": {"name": "r²SCAN by independent particles, moved to HSE06's gap, without excitons, local fields, phonons or spin–orbit coupling", "program": "dft", "known_error": "In our tests on 54 crystals with direct gaps over 1.2 eV, it missed the refractive index measured below the gap by 3% on average, while Abbe numbers were about a quarter too high, and absorption near the edge was often only half the measured."}, "notes": ["If p, d or f levels of Bi form a band edge, spin–orbit coupling mixes them, which can brighten a weak or forbidden transition, though not one that parity forbids, and can shrink the spread between polarisations.", "The onsets share the error of HSE06's gap. In our tests on 150 semiconductors to which it gave 1 to 4 eV, HSE06 missed the measured gap by 0.3 eV on average, and was up to about 1 eV too narrow in ionic ones.", "Coordinates of k are in the reciprocal axes of the conventional cell.", "The remaining notes are on the crystal's structure and ground state.", "The gap in r²SCAN is typically 20 to 30% too narrow, by our tests."], "values": {"refractive_index_at_long_wavelengths": 2.32, "electronic_permittivity": 5.38, "refractive_index_at_589_nm": 2.49, "refractive_index_at_589_nm_by_polarisation": {"at 28° from a": 2.4, "along b": 2.49, "at 12° from c": 2.58}, "birefringence_at_long_wavelengths": 0.15, "birefringence_at_589_nm": 0.177, "abbe_number": null, "onset_of_direct_absorption_at_1_per_μm_eV": 2.58, "onset_above_band_gap_eV": 0.19, "onset_of_direct_absorption_at_10_per_μm_eV": 2.91, "direct_absorption_at_589_nm_per_μm": 0, "efficiency_of_an_ideal_solar_cell_0.5_μm_thick_by_direct_absorption_percent": 9.7}, "structure": {"cell": {"a": 8.258, "b": 5.659, "c": 11.153, "beta": 130.19}, "sites": [["Bi", "4g", 0.2007, 0.1928, 0.0534], ["Bi", "4g", 0.3741, 0.2682, 0.8515], ["Mg", "2e", 0, 0.2687, 0.25], ["O", "2f", 0.5, 0.0618, 0.25], ["O", "4g", 0.1282, 0.1391, 0.6141], ["O", "4g", 0.1875, 0.3842, 0.2022], ["O", "4g", 0.2405, 0.0095, 0.4132], ["O", "4g", 0.2566, 0.4631, 0.9566]], "relaxed_in": "r²SCAN", "starting_structure": "a calculated one from the Materials Project"}, "ground_state": {"method": "r²SCAN", "program": "dft", "energy_above_hull_meV_per_atom": 68, "magnetic_order": "none"}, "notes_on_the_results": {"notes": ["Every transition is moved up by 0.79 eV, which makes the least direct gap 2.56 eV, as in HSE06. The band gap in HSE06 is 2.38 eV, and without phonons nothing is absorbed between the two.", "The transition across r²SCAN's least direct gap, at the zone-boundary point k = (0.5, 0.5, 0), is weak: its Kane energy 2|p|²/m is 0.39 eV, as a mean over polarisations. That is summed over the 2 transitions within about 0.03 eV of the lowest. No transition at that point up to 3.0 eV higher has a mean Kane energy of 1 eV.", "Some polarisation reaches 1 per μm at 2.56 eV, and at 2.77 eV all of them do, a spread of 0.21 eV. The first polarisation lies along b and the last at 27° from a, 90° apart.", "Up to 10 eV, the mean ε₂, smoothed, has peaks of 3.4 at 3.2 eV, 3.8 at 4.1 eV and 7.0 at 7.1 eV.", "The mean index rises by 0.2578 from 656 to 486 nm, for an Abbe number of 5.8, which doesn't count, since the crystal absorbs at or near those wavelengths.", "Sunlight (AM1.5G) offers 7.7 mA/cm² above the band gap of 2.38 eV, of which a film 500 nm thick on a mirror, with no reflection at its front, absorbs 5.1 by direct transitions. With only the radiative loss of a perfect absorber with that gap, a film's efficiency would be 9.7%."]}, "run_times": {"this_property": ["HSE06 single point with band energies (28 atoms, 24 k-points, bands at 5 k-points): 54 s on 16 vCPUs (AMD EPYC).", "r²SCAN single point with independent-particle optics, 2 runs (28 atoms, 48 k-points): 16 s (1 k-point for the optics, 40 empty bands) and 3.2 min (85 empty bands) on 16 vCPUs (AMD EPYC).", "Together these used 71 vCPU-minutes."]}}